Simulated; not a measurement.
{"formula": "BaCa2Zn", "space_group": "P4mm", "property": "relaxed structure and formation energy", "method": {"name": "r²SCAN", "program": "dft", "known_error": "On alloys and other crystals with few anions or none in our tests, it missed measured formation enthalpies by 0.05 eV per atom and volumes by 1.5% on average. Its competing phases and elements may have used any of our builds. Put on one zero, their energies agreed within 0.13 meV per atom in nine of ten, but about one magnetic run in fifty ended in another state."}, "notes": ["A learned potential took the relaxation's first steps, and DFT finished it. No distortion of lower symmetry was looked for, except any that an order of spins or orbitals brings, so the crystal may be unstable against one.", "The hull is built from a list of measured and predicted phases of these elements, in the same method. Most of those were relaxed by a learned potential and then loosely by DFT, which in a few left the potential's cell as it was.", "The states at the Fermi level are averaged over about 0.1 eV.", "A label such as Ca1 counts that element's sites, in the structure's order.", "The formation energy is relative to bcc Ba, fcc Ca and hcp Zn.", "r²SCAN can give a metal moments that are too large, or that the real one lacks, and can choose the wrong order."], "values": {"formation_energy_eV_per_atom": -0.101, "energy_above_hull_meV_per_atom": 27, "cohesive_energy_eV_per_atom": 2.02, "band_gap_eV": 0.0, "states_at_fermi_level_per_eV_per_atom": 0.76, "unenhanced_sommerfeld_coefficient_mJ_per_K2_per_mol_of_atoms": 1.78, "density_g_per_cm3": 3.09, "volume_Å3_per_atom": 38.06, "magnetic_order": "ferrimagnetic", "kind_of_order_is_decided_in_this_method": true, "net_moment_μB_per_formula_unit": 0.01, "dimensions_of_bonding": 3, "is_polar": true, "nearest_neighbours_Å": {"Ca–Zn": 3.15, "Ba–Zn": 3.53, "Ca–Ca": 3.93}, "neighbours": {"Ba": "4 Zn at 3.53 Å, 5 Ca (1 at 3.66 and 4 at 4.40 Å) and 4 Ba at 3.93 Å", "Ca1": "4 Zn at 3.15 Å, 1 Ba at 3.66 Å and 8 Ca at 3.93 Å", "Ca2": "8 Ca at 3.93 Å, 1 Zn at 4.27 Å and 4 Ba at 4.40 Å", "Zn": "4 Ca at 3.15 Å and 4 Ba at 3.53 Å"}, "shortest_distances_of_other_pairs_Å": {"Zn–Zn": 3.93}, "lowest_mixture_of_other_formulas": [{"formula": "Ca2Zn", "space_group": "I4/mmm", "share_of_atoms": 0.75, "formation_energy_eV_per_atom": -0.171, "structure_is_by_analogy": true}, {"formula": "Ba", "share_of_atoms": 0.25}], "energy_above_that_mixture_meV_per_atom": 27}, "structure": {"cell": {"a": 3.932, "c": 9.848}, "sites": [["Ba", "1a", 0, 0, 0], ["Ca", "1a", 0, 0, 0.3716], ["Ca", "1b", 0.5, 0.5, 0.6539], ["Zn", "1b", 0.5, 0.5, 0.2206]], "relaxed_in": "r²SCAN", "before_relaxation": {"source": "a calculated one from the Alexandria database", "space_group": "P4mm", "cell": {"a": 3.963, "c": 9.632}, "sites": [["Ba", "1a", 0, 0, 0], ["Ca", "1a", 0, 0, 0.384], ["Ca", "1b", 0.5, 0.5, 0.6635], ["Zn", "1b", 0.5, 0.5, 0.2266]]}}, "notes_on_the_results": {"notes": ["Another structure of this formula, one from Alexandria in space group I4/mmm, lies 13 meV per atom above the crystal."]}, "run_times": {"relaxation_and_ground_state": ["The learned potential PET-MAD, first guess at the structure, which DFT may not use (4 atoms): 13 s on 4 vCPUs (AMD EPYC).", "r²SCAN single point, 9 runs: from 7 s (4 atoms, 200 k-points, light settings) to 27 s (8 atoms, 128 k-points, spin-polarised, light settings) on 4 vCPUs (AMD EPYC), summing to 2.7 min.", "r²SCAN relaxation (4 atoms, 256 k-points, spin-polarised, 6 steps): 66 s on 4 vCPUs (AMD EPYC).", "r²SCAN relaxation, 2 runs (4 atoms, 1,440 k-points, 4 steps): 13 s and 58 s (spin-polarised) on 16 vCPUs (AMD EPYC).", "r²SCAN single point with band energies (4 atoms, 1,440 k-points, bands at 156 k-points, spin-polarised): 33 s on 16 vCPUs (AMD EPYC).", "Together these used 44 vCPU-minutes."]}}